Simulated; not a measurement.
{"formula": "Be2Si2AsP3", "space_group": "C2", "property": "Seebeck coefficient against doping and temperature", "of": {"carriers": "electrons"}, "method": {"name": "Boltzmann equation at a constant relaxation time, on r²SCAN's bands with spin–orbit coupling", "program": "The DFT code and BoltzTraP2 26.3.1"}, "notes": ["Each mass is that of one parabolic band with as many electrons and the same conductivity or Seebeck coefficient.", "The values without an axis are for grains of all orientations side by side. In so low a symmetry the axes are the conductivity's principal ones, which are found anew at each doping and temperature.", "While one sign of carrier conducts, the coefficient depends on how the relaxation time changes with energy, and not on its length. The second set of values has scattering in proportion to the density of states, which in doped crystals missed measurements by more, nearly always falling short, and sometimes had the wrong sign.", "Doping only moves the Fermi level in the static crystal's bands, which is crude at 10²¹ per cm³. Phonon drag and polarons are left out, and whether the crystal can be so doped or so heated isn't calculated.", "The remaining notes are on the crystal's structure and ground state.", "The gap in r²SCAN is typically 20 to 30% too narrow, by our tests."], "caution": "Some of these results are doubtful; see the notes after them.", "values": {"net_doping_per_cm3": [1e+18, 1e+19, 1e+20, 1e+21], "seebeck_coefficient_microvolt_per_K": {"300 K": [-390, -208, -96, -37], "600 K": [-525, -332, -172, -72], "900 K": [-607, -412, -233, -104]}, "seebeck_coefficient_with_scattering_by_density_of_states_microvolt_per_K": {"300 K": [-320, -137, -39, -17], "600 K": [-425, -233, -86, -31], "900 K": [-497, -303, -133, -48]}, "seebeck_coefficient_by_axis_microvolt_per_K": {"best conducting": {"300 K": [-387, -202, -79, -39], "600 K": [-503, -309, -147, -76], "900 K": [-577, -382, -207, -108]}, "second": {"300 K": [-395, -215, -110, -40], "600 K": [-545, -353, -190, -76], "900 K": [-628, -434, -251, -109]}, "third": {"300 K": [-393, -213, -110, -31], "600 K": [-545, -353, -190, -63], "900 K": [-628, -434, -249, -92]}}, "conductivity_over_relaxation_time_1e18_per_ohm_m_s": {"300 K": [0.069, 0.67, 6.1, 52], "600 K": [0.063, 0.63, 6.0, 52], "900 K": [0.06, 0.59, 5.8, 52]}, "conductivity_over_relaxation_time_by_axis_1e18_per_ohm_m_s": {"best conducting": {"300 K": [0.11, 1.1, 8.4, 58], "600 K": [0.09, 0.88, 7.6, 57], "900 K": [0.075, 0.74, 6.7, 57]}, "second": {"300 K": [0.051, 0.49, 5.1, 57], "600 K": [0.051, 0.51, 5.4, 56], "900 K": [0.054, 0.54, 5.5, 56]}, "third": {"300 K": [0.049, 0.47, 4.8, 42], "600 K": [0.049, 0.49, 5.1, 43], "900 K": [0.051, 0.51, 5.2, 42]}}, "undoped_seebeck_coefficient_microvolt_per_K": {"600 K": -11, "900 K": 13}, "undoped_seebeck_coefficient_with_scattering_by_density_of_states_microvolt_per_K": {"600 K": -637, "900 K": -389}, "undoped_seebeck_coefficient_by_axis_microvolt_per_K": {"best conducting": {"600 K": -173, "900 K": -44}, "second": {"600 K": 119, "900 K": 57}, "third": {"600 K": 89, "900 K": 40}}, "undoped_conductivity_over_relaxation_time_1e18_per_ohm_m_s": {"600 K": 2.9e-05, "900 K": 0.0036}, "undoped_conductivity_over_relaxation_time_by_axis_1e18_per_ohm_m_s": {"best conducting": {"600 K": 3.6e-05, "900 K": 0.0041}, "second": {"600 K": 2.6e-05, "900 K": 0.0034}, "third": {"600 K": 2.4e-05, "900 K": 0.0032}}, "undoped_carriers_of_each_sign_per_cm3": {"600 K": 240000000000000.0, "900 K": 3.1e+16}, "fermi_level_above_the_conduction_band_bottom_eV": {"300 K": [-0.05, 0.02, 0.14, 0.42], "600 K": [-0.17, -0.04, 0.12, 0.41], "900 K": [-0.31, -0.13, 0.07, 0.39]}, "conductivity_mass_in_electron_masses": {"300 K": [0.41, 0.42, 0.46, 0.54], "600 K": [0.45, 0.45, 0.47, 0.54], "900 K": [0.47, 0.47, 0.49, 0.55]}, "seebeck_mass_in_electron_masses": {"300 K": [0.45, 0.48, 0.74, 1.3], "600 K": [0.64, 0.66, 0.81, 1.2], "900 K": [0.81, 0.82, 0.91, 1.3]}, "highest_power_factor_over_relaxation_time_1e10_W_per_m_K2_s": {"300 K": 7.3, "600 K": 27, "900 K": 56}, "doping_at_that_power_factor_per_cm3": {"300 K": 1e+21, "600 K": 1e+21, "900 K": 1e+21}, "seebeck_coefficient_at_that_power_factor_microvolt_per_K": {"300 K": -37, "600 K": -72, "900 K": -104}, "with_a_coefficient_of_at_least_100_microvolt_per_K": {"highest_power_factor_over_relaxation_time_1e10_W_per_m_K2_s": {"300 K": 5.4, "600 K": 25}, "doping_at_that_power_factor_per_cm3": {"300 K": 9e+19, "600 K": 4e+20}, "seebeck_coefficient_at_that_power_factor_microvolt_per_K": {"300 K": -101, "600 K": -101}}, "gap_of_these_bands_eV": 1.25}, "structure": {"cell": {"a": 11.519, "b": 5.168, "c": 5.174, "beta": 116.53}, "sites": [["Be", "4c", 0.128, 0, 0.8702], ["Si", "4c", 0.1268, 0.4867, 0.3824], ["As", "2a", 0, 0.761, 0], ["P", "2b", 0, 0.2283, 0.5], ["P", "4c", 0.25, 0.2424, 0.2379]], "relaxed_in": "r²SCAN", "starting_structure": "a calculated one from the Open Quantum Materials Database"}, "ground_state": {"method": "r²SCAN", "program": "dft", "energy_above_hull_meV_per_atom": 4, "magnetic_order": "none"}, "notes_on_the_results": {"notes": ["The bands have a gap of 1.25 eV, against a gap of 1.29 eV without spin–orbit coupling.", "Within 0.3 eV of their bottom, the conduction bands have minima at the zone-boundary point k = (1, 0, 0) (one valley), at Γ (one valley, 0.12 eV higher) and at the zone-boundary point k = (1, 0, 0) (one valley, 0.27 eV higher). Here k is in the reciprocal axes of the conventional cell. Valleys with a barrier of under 15 meV between them count as one. Where two bands cross, the interpolation can make the crossing look like a valley.", "The sums count the calculated bands' states within 1.2 eV of the band edges, with BoltzTraP2's limit on the Fermi function's argument (fd._FD_XMAX) set to 60. For the second set, our script finds the mean squared velocity at each energy in bins of 0.005 meV, on up to eight randomly shifted k-meshes.", "BoltzTraP2 interpolated the bands from 614 k-points that symmetry leaves distinct, and misses further points near the edges by about 2 meV. As a check, the sums were repeated with those further points in the interpolation, with other random shifts. That changes the given tables of Seebeck coefficients and conductivities by 3% or less, with a coefficient's size taken as at least 86 μV/K and at most 500.", "The undoped values hang on the gap, and the coefficient above all on the assumption that electrons and holes have the same relaxation time. At 900 K the two sets disagree even in its sign, so the bands alone don't settle it. At 600 and 900 K they hold only for a perfect crystal, since a real one's defects can outnumber so few carriers. At 300 K so few carriers cross the gap that they aren't given.", "The highest power factor is sought among the dopings of 10¹⁷ to 10²¹ per cm³ that give the coefficient the carriers' own sign, and leave the Fermi level within 0.5 eV of the gap. At 300, 600 and 900 K it is still rising at one of those limits. At 300 and 600 K its coefficient is under 100 μV/K in size, so the carriers' own conduction of heat would leave a poor thermoelectric."], "on_the_method": {"known_error": "In our only tests with gaps over 1 eV in r²SCAN, on three oxides and TiCoSb, whose gaps reach 2.2 eV, it fell short of all 14 measured coefficients, typically by a third."}}, "run_times": {"this_property": ["r²SCAN+SOC single point with band energies, 4 runs (8 atoms, 75 k-points): from 8 s (bands at 38 k-points) to 33 s (bands at 280 k-points) on 16 vCPUs (AMD EPYC), summing to 75 s.", "BoltzTraP2, band interpolation and Boltzmann transport, 2 runs (8 atoms, 14 bands): 55 s (650 irreducible k-points) and 65 s (614 irreducible k-points) on 4 vCPUs (AMD EPYC).", "BoltzTraP2, band interpolation and search for valleys (8 atoms, 14 bands, 614 irreducible k-points): 35 s on 4 vCPUs (AMD EPYC).", "Together these used 30 vCPU-minutes."]}}